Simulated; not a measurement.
{"formula": "Cs3Bi", "space_group": "Fm-3m", "property": "infrared spectrum", "method": {"name": "r²SCAN+rVV10, from the harmonic vibrations at Γ and the Born charges, with the response to a field in r²SCAN", "program": "dft", "known_error": "In our tests of r²SCAN on 200 measured infrared and Raman lines of 41 crystals, half of the frequencies were within 1.6% and nine in ten within 7%, soft ones worst, but no intensity was compared with a measurement."}, "notes": ["By symmetry, the optical modes are T2g, seen in Raman spectra alone; and 2T1u, seen in infrared spectra alone.", "Only a few kinds of bond are examined in naming a mode's motion, so it may also stretch others.", "The lines are at their harmonic, transverse frequencies. Stability away from Γ wasn't calculated. Intensities are areas, averaged over directions and for a mole of the formula as it's written. A relative one has the largest as 100, and is null where symmetry forbids the line. Only the main shares of the kinetic energy are given.", "The values leave out spin–orbit coupling.", "The remaining notes are on the crystal's structure and ground state.", "Without spin–orbit coupling, the gap in r²SCAN+rVV10 of a compound of Pb, Bi or Po can be far wider than the real one, as it is in PbTe and Bi₂Te₃.", "With spin–orbit coupling a gap in r²SCAN+rVV10 is usually too narrow, so it needn't be nearer the real one than the gap without."], "caution": "The crystal's structure or ground state is in some doubt; see the notes after the results.", "structure": {"cell": {"a": 9.218}, "sites": [["Cs", "4a", 0, 0, 0], ["Cs", "8c", 0.25, 0.25, 0.25], ["Bi", "4b", 0.5, 0.5, 0.5]], "relaxed_in": "r²SCAN+rVV10", "starting_structure": "a calculated one from the Materials Project"}, "values": {"infrared_active_lines": 2, "strongest_line_cm-1": 40, "its_intensity_km_per_mol": 147, "total_intensity_km_per_mol": 198, "highest_polar_longitudinal_frequency_cm-1": 74, "lines": [{"frequency_cm-1": 40, "symmetry": "T1u", "relative_intensity": 100, "raman_active": false, "kinetic_energy": "Cs 62%, Bi 38%", "motion": "stretches Cs–Bi"}, {"frequency_cm-1": 59, "symmetry": "T2g", "relative_intensity": null, "raman_active": true, "kinetic_energy": "Cs 100%"}, {"frequency_cm-1": 67, "symmetry": "T1u", "relative_intensity": 35, "raman_active": false, "kinetic_energy": "Cs 73%, Bi 27%"}]}, "ground_state": {"method": "r²SCAN+rVV10", "program": "dft", "energy_above_hull_meV_per_atom": 0, "magnetic_order": "none"}, "notes_on_the_results": {"notes": ["The Born charges, as means over directions and each element's atoms, are 1.00 for Cs and −3.01 for Bi. A line's dipole needn't follow from the mean Born charges, since their principal values run from 0.80 to 1.41 for Cs. A flat surface's strongest phonon polariton, at which the permittivity is −1, lies at 73 cm⁻¹, and most of its motion is that of lines of higher frequency than the one at 40 cm⁻¹.", "The remaining notes are on the crystal's structure and ground state.", "Learned potentials relaxed some other structures of this formula and put them higher, and DFT didn't calculate them, so one may still be lower."]}, "run_times": {"this_property": ["r²SCAN+rVV10 finite-difference Γ-point phonons with their ground state (4 atoms, 5×5×5 k-mesh): 36 s on 4 vCPUs (Intel Xeon Platinum 8259CL).", "r²SCAN DFPT permittivity and Born charges with their ground state (4 atoms, 5×5×5 k-mesh, further k-points of its own for the field's response): 25 s on 4 vCPUs (AMD EPYC 9R45).", "Together these used 4.1 vCPU-minutes."]}}